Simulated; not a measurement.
{"formula": "ScCoC2", "space_group": "P4/nmm", "property": "phonon spectrum", "method": {"name": "harmonic phonons by finite displacements in r²SCAN", "program": "The DFT code for the forces and phonopy 4.13 for the interpolation, with our own scripts for the force constants and sums", "known_error": "In our tests on crystals that r²SCAN makes metals without moments, the entropy at 298 K was typically 2% from the measured one and at worst 13% too low (13 crystals), the highest optical frequency at Γ, without any longitudinal shift, typically 4% and at worst 14% (14), and the zone's boundary wasn't tested."}, "notes": ["The force constants are from frozen waves at 10 distinct wavevectors, on a superlattice that is at least 13 Å across.", "The electrons are smeared by 0.15 eV, which weakens any anomaly that comes from the Fermi surface.", "The sums over the modes are given whether or not the crystal survives to each temperature, and leave out anharmonicity, thermal expansion and the electrons' part.", "The k-points can move a metal's low modes far: in our tests a denser mesh raised one by half in one metal, and made a large imaginary one real in another.", "An instability that the Fermi surface causes between the calculated wavevectors could be missed, as could a weak one to a uniform strain.", "The Debye temperature is that of a Debye spectrum with the same mean frequency, and can lie far from the usual one, which rests on the sound waves.", "The dispersion's lines are in the reciprocal axes of the conventional cell, and run from Γ up to the wave that doubles the primitive cell. A point with * is interpolated, which is least sure for the lowest branches, and can make a real mode imaginary.", "The remaining notes are on the crystal's structure and ground state.", "A real form can lie above another if it is made at high pressure or temperature. DFT can also misrank two forms, as r²SCAN puts rutile above anatase, and hcp Co above bcc.", "r²SCAN puts the magnetic metals Cr, Fe and Co too low in energy beside many of their compounds, so one that has been made can seem unstable, most of all where that element is among its competing phases."], "structure": {"origin_choice": 2, "cell": {"a": 3.339, "c": 7.173}, "sites": [["Sc", "2c", 0.25, 0.25, 0.3459], ["Co", "2a", 0.75, 0.25, 0], ["C", "2c", 0.25, 0.25, 0.6533], ["C", "2c", 0.25, 0.25, 0.8502]], "relaxed_in": "r²SCAN", "starting_structure": "a calculated one from the Materials Project"}, "values": {"has_imaginary_modes": false, "highest_frequency_cm-1": 1202, "optical_frequencies_at_gamma_cm-1": [107, 107, 214, 214, 223, 254, 283, 351, 351, 432, 432, 448, 448, 470, 470, 507, 507, 510, 510, 1106, 1202], "frequencies_at_zone_boundary_cm-1": {"Z": [68, 68, 94, 94, 185, 207, 212, 212, 222, 287, 354, 354, 430, 430, 448, 448, 470, 470, 495, 512, 514, 514, 1161, 1195], "M": [138, 138, 206, 206, 237, 237, 240, 240, 301, 301, 371, 371, 434, 434, 506, 506, 508, 508, 522, 522, 564, 564, 1117, 1117], "A": [140, 140, 207, 207, 237, 237, 245, 245, 299, 299, 369, 369, 440, 440, 485, 485, 510, 510, 528, 528, 580, 580, 1123, 1123], "X": [187, 187, 206, 206, 241, 241, 272, 272, 298, 298, 308, 308, 433, 433, 496, 496, 498, 498, 502, 502, 594, 594, 1137, 1137], "R": [202, 202, 207, 207, 217, 217, 270, 270, 294, 294, 314, 314, 435, 435, 494, 494, 499, 499, 519, 519, 583, 583, 1140, 1140]}, "dispersion_cm-1": {"(ζ, 0, 0)": {"ζ = 0": [0, 0, 0, 107, 107, 214, 214, 223, 254, 283, 351, 351, 432, 432, 448, 448, 470, 470, 507, 507, 510, 510, 1106, 1202], "ζ = 1/8*": [50, 72, 99, 132, 140, 217, 225, 227, 258, 280, 346, 353, 433, 447, 447, 458, 475, 494, 506, 507, 520, 522, 1106, 1194], "ζ = 1/4*": [100, 136, 179, 182, 196, 222, 230, 241, 275, 277, 331, 350, 433, 443, 473, 476, 484, 491, 503, 508, 551, 579, 1110, 1176], "ζ = 3/8*": [147, 181, 211, 219, 228, 235, 243, 252, 286, 301, 307, 335, 432, 438, 486, 489, 493, 500, 502, 505, 577, 604, 1121, 1156], "ζ = 1/2": [187, 187, 206, 206, 241, 241, 272, 272, 298, 298, 308, 308, 433, 433, 496, 496, 498, 498, 502, 502, 594, 594, 1137, 1137]}, "(ζ, ζ, 0)": {"ζ = 0": [0, 0, 0, 107, 107, 214, 214, 223, 254, 283, 351, 351, 432, 432, 448, 448, 470, 470, 507, 507, 510, 510, 1106, 1202], "ζ = 1/8*": [68, 70, 129, 149, 181, 226, 227, 230, 261, 277, 343, 352, 436, 452, 456, 459, 490, 490, 502, 517, 526, 538, 1107, 1188], "ζ = 1/4": [110, 136, 178, 223, 229, 232, 261, 272, 275, 283, 298, 354, 439, 462, 466, 483, 499, 502, 510, 534, 547, 592, 1113, 1159], "ζ = 3/8*": [131, 189, 207, 211, 223, 230, 239, 263, 290, 297, 351, 364, 437, 447, 491, 499, 503, 508, 517, 538, 554, 580, 1117, 1130], "ζ = 1/2": [138, 138, 206, 206, 237, 237, 240, 240, 301, 301, 371, 371, 434, 434, 506, 506, 508, 508, 522, 522, 564, 564, 1117, 1117]}, "(0, 0, ζ)": {"ζ = 0": [0, 0, 0, 107, 107, 214, 214, 223, 254, 283, 351, 351, 432, 432, 448, 448, 470, 470, 507, 507, 510, 510, 1106, 1202], "ζ = 1/8*": [22, 22, 51, 106, 106, 214, 214, 223, 254, 283, 352, 352, 432, 432, 448, 448, 470, 470, 503, 508, 508, 514, 1113, 1202], "ζ = 1/4*": [43, 43, 102, 103, 103, 213, 213, 223, 248, 284, 353, 353, 431, 431, 448, 448, 470, 470, 497, 511, 511, 515, 1131, 1202], "ζ = 3/8*": [60, 60, 97, 97, 151, 212, 212, 222, 230, 286, 354, 354, 430, 430, 448, 448, 470, 470, 495, 513, 513, 514, 1151, 1198], "ζ = 1/2": [68, 68, 94, 94, 185, 207, 212, 212, 222, 287, 354, 354, 430, 430, 448, 448, 470, 470, 495, 512, 514, 514, 1161, 1195]}}, "density_of_states": {"bin_width_cm-1": 100, "percent_of_modes": [1, 11, 29, 9, 21, 21, 0, 0, 0, 0, 0, 8, 0]}, "mean_frequency_cm-1": 423, "mean_frequency_by_element_cm-1": {"Sc": 248, "Co": 265, "C": 589}, "debye_temperature_of_the_mean_frequency_K": 811, "widest_gap_cm-1": 503, "branch_groups": [{"branches": 12, "range_cm-1": [0, 371], "kinetic_energy_percent": {"Sc": 48, "Co": 45}}, {"branches": 10, "range_cm-1": [430, 603], "kinetic_energy_percent": {"C": 91}}, {"branches": 2, "range_cm-1": [1106, 1202], "kinetic_energy_percent": {"C": 100}}], "zero_point_energy_meV_per_atom": 78.6, "vibrational_free_energy_meV_per_atom": {"50 K": 79, "100 K": 78, "200 K": 72, "298 K": 59, "600 K": -13, "1000 K": -164}, "vibrational_entropy_J_per_K_mol_atoms": {"50 K": 0.4, "100 K": 2.5, "200 K": 9.2, "298 K": 15.5, "600 K": 29.9, "1000 K": 41.8}, "isochoric_heat_capacity_J_per_K_mol_atoms": {"50 K": 1.2, "100 K": 5.8, "200 K": 13.7, "298 K": 17.9, "600 K": 22.5, "1000 K": 24.0}, "isochoric_specific_heat_at_298_K_J_per_g_K": 0.56, "mean_on_site_force_constant_N_per_m": {"Sc": 178, "Co": 280, "C": 293}, "rms_displacement_along_one_axis_at_298_K_Å": {"Sc": 0.062, "Co": 0.058, "C": 0.066}, "rms_displacement_along_one_axis_at_0_K_Å": {"Sc": 0.041, "Co": 0.036, "C": 0.053}, "rms_displacement_by_axis_at_298_K_Å": {"Sc": {"c": 0.062, "perpendicular to c": 0.062}, "Co": {"c": 0.06, "perpendicular to c": 0.057}, "C": {"c": 0.06, "perpendicular to c": 0.068}}}, "ground_state": {"method": "r²SCAN", "program": "dft", "energy_above_hull_meV_per_atom": 9, "magnetic_order": "none"}, "notes_on_the_results": {"notes": ["The zone's boundary is listed only where a wave doubles the cell. The softest mode there has 85% of its kinetic energy on Co and 14% on C, and moves the atoms mostly perpendicular to c. Co moves furthest.", "The remaining notes are on the crystal's structure and ground state.", "Another structure of this formula, one built by analogy with a form of LuCoC₂, in space group Amm2, lies 7 meV per atom below the crystal."]}, "run_times": {"this_property": ["r²SCAN single point (8 atoms, 1,152 k-points): 14 s on 4 vCPUs (AMD EPYC).", "r²SCAN single point, 48 runs: from 17 s (8 atoms, 1,152 k-points) to 1.7 min (32 atoms, 288 k-points) on 16 vCPUs (AMD EPYC), summing to 46 min.", "phonopy, phonon spectrum and thermal properties from given force constants (8 atoms): 2 s on 4 vCPUs (AMD EPYC).", "phonopy, phonon density of states from given force constants (8 atoms): 2 s on 4 vCPUs (AMD EPYC).", "phonopy, phonon dispersion from given force constants (8 atoms): 2 s on 4 vCPUs (AMD EPYC).", "Together these used 12 vCPU-hours."]}}